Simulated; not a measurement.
{"formula": "Cu3Au", "space_group": "Pm-3m", "property": "the elastic constants, and the bulk, shear and Young's moduli", "method": {"name": "small strains, starting from the crystal as relaxed in rev-vdW-DF2", "program": "VASP 6.6.1", "run_in": "rev-vdW-DF2", "as_run": ["VASP strained the relaxed crystal, in rev-vdW-DF2."], "in_general": "The cell is strained slightly along each independent direction, its atoms are relaxed, and the elastic constants are read from the stresses, in the ground state's own method and magnetic order. The moduli are Hill's means for a dense polycrystal at 0 K. They say how a perfect crystal gives at first, and nothing of when it yields or breaks. Our DFT code, VASP or ABINIT gives the forces and stresses, and our own scripts fit the constants to them. Outside our DFT code they also relax the atoms, and they correct VASP's stress for its cutoff.", "caveats": ["It also exists as a random alloy. This is the ordered form, which has the same cubic axes."]}, "notes": ["VASP strained the relaxed crystal, in rev-vdW-DF2."], "structure": {"cell": {"a": 3.758}, "sites": [["Cu", "3c", 0, 0.5, 0.5], ["Au", "1a", 0, 0, 0]], "relaxed_in": "rev-vdW-DF2", "starting_structure": "a measured one from the Crystallography Open Database"}, "values": {"bulk_modulus_in_GPa": 149, "shear_modulus_in_GPa": 47, "Young's_modulus_in_GPa": 127}, "notes_on_the_results": {"notes": ["Elastic constants in GPa (atoms relaxed under strains of about 2%): C₁₁ = 185, C₁₂ = 130, C₄₄ = 67.2.", "A polycrystal, by Hill's mean: bulk modulus 149 GPa, shear modulus 47.0 GPa, Young's modulus 127 GPa, Poisson's ratio 0.36."]}, "run_times": {"this_calculation": ["The learned potential PET-OMat, finite-difference Hessian to precondition DFT's relaxation, 2 runs (4 atoms): 1 s each on 4 vCPUs (AMD EPYC).", "VASP, rev-vdW-DF2 relaxation in a fixed cell for the elastic constants, 2 runs (4 atoms, 20×20×20 k-mesh, 1 step): 5.6 to 6.5 min each on 16 vCPUs (AMD EPYC).", "Together these used 3.2 vCPU-hours."]}}